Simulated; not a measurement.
{"formula": "C10H16Cl2N4O8", "space_group": "P-1", "property": "effective masses", "method": {"name": "r²SCAN+rVV10 without spin–orbit coupling or phonons, as the bare bands' conductivity masses, averaged over each edge's carriers at 300 K", "program": "The DFT code and BoltzTraP2 26.3.1"}, "notes": ["A carrier's mass is the harmonic mean over directions.", "The distance to the next band is the least at one k-point, among the states within 0.1 eV of the edge.", "A density-of-states mass gives the effective density of states at 300 K, and can lie under the conductivity mass where a band isn't parabolic.", "Values are capped at 50 mₑ. A heavier mass is only rough, and the interpolation's noise can make it far too light.", "Coordinates of k are in the reciprocal axes of the conventional cell.", "The remaining notes are on the crystal's structure and ground state.", "In a crystal of molecules, the gap in r²SCAN+rVV10 was typically 35 to 45% narrower than by G₀W₀ in our tests."], "caution": "The crystal's structure or ground state is in some doubt; see the notes after the results.", "values": {"electron_mass_mₑ": 22, "electron_masses_by_direction_mₑ": {"at 9° from b": 17, "at 12° from the normal to the ab plane": 20, "at 2° from the normal to the bc plane": 34}, "electron_density_of_states_mass_mₑ": 16, "effective_density_of_conduction_states_at_300_K_per_cm3": 1.5e+21, "conduction_bottom_at": "near k = (0.32, −0.05, 0.2)", "distance_to_the_next_conduction_band_eV": 0.0, "hole_mass_mₑ": 8.0, "hole_masses_by_direction_mₑ": {"at 22° from [1−10]": 4.4, "along [110]": 7.3, "normal to the ab plane": "over 50"}, "hole_density_of_states_mass_mₑ": 7.3, "effective_density_of_valence_states_at_300_K_per_cm3": 5e+20, "valence_top_at": "zone-boundary point k = (−0.5, 0.5, 0.5)", "distance_to_the_next_valence_band_eV": 0.09}, "structure": {"cell": {"a": 5.174, "b": 7.522, "c": 9.574, "alpha": 94.16, "beta": 96.5, "gamma": 96.8}, "sites": [["C", "2i", 0.015, 0.2182, 0.4387], ["C", "2i", 0.1101, 0.2492, 0.0715], ["C", "2i", 0.1301, 0.0608, 0.0091], ["C", "2i", 0.1386, 0.1722, 0.326], ["C", "2i", 0.1578, 0.6547, 0.7444], ["H", "2i", -0.0339, 0.3113, 0.0059], ["H", "2i", 0.0425, 0.1854, 0.5464], ["H", "2i", 0.2021, 0.0765, 0.9071], ["H", "2i", 0.2784, 0.0004, 0.0743], ["H", "2i", 0.2719, 0.5723, 0.8081], ["H", "2i", 0.2925, 0.0889, 0.3168], ["H", "2i", 0.2975, 0.3339, 0.0786], ["H", "2i", 0.292, 0.6185, 0.5473], ["O", "2i", 0.1264, 0.7354, 0.2482], ["O", "2i", 0.4406, 0.1193, 0.686], ["O", "2i", 0.4442, 0.5808, 0.3685], ["O", "2i", 0.4743, 0.6427, 0.1317], ["N", "2i", 0.0271, 0.2524, 0.2132], ["N", "2i", 0.1677, 0.6745, 0.6079], ["Cl", "2i", 0.401, 0.7112, 0.2651]], "relaxed_in": "r²SCAN+rVV10", "starting_structure": "a measured one from the Crystallography Open Database"}, "ground_state": {"method": "r²SCAN+rVV10", "program": "dft", "energy_above_hull_meV_per_atom": 593, "magnetic_order": "none"}, "notes_on_the_results": {"notes": ["Holes, whose edge lies at the zone-boundary point k = (−0.5, 0.5, 0.5): 4.43 mₑ at 22° from [1−10], 7.35 along [110] and 80 normal to the ab plane, with a harmonic mean of 8.01. Their density-of-states mass, with all bands and valleys, is 7.30 mₑ. At the edge's own wavevector, the next band lies 0.25 eV lower. Among the states within 0.1 eV of the edge, that vertical distance falls to about 0.09 eV.", "The remaining notes are on the crystal's structure and ground state.", "Its volume ends 9% smaller and its cell's a ends 7% shorter than in the measured structure from which it began. The calculation leaves out thermal and zero-point expansion."], "on_the_method": {"known_error": "We have no test on crystals of molecules or on bands as narrow as its electrons' and holes', whose masses depend strongly on the functional, and whose real carriers often hop as small polarons."}}, "run_times": {"this_property": ["r²SCAN+rVV10 single point with band energies, 5 runs (40 atoms, 30 k-points): from 7 s (bands at 1 k-point) to 22 s (bands at 320 k-points) on 16 vCPUs (AMD EPYC), summing to 79 s.", "BoltzTraP2, band interpolation and Boltzmann transport (40 atoms, 4 bands, 337 irreducible k-points): 2 s on 4 vCPUs (AMD EPYC).", "Together these used 21 vCPU-minutes."]}}